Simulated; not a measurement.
{"formula": "PdSi", "space_group": "Pnma", "property": "shifts of the vibrations at Γ with pressure", "method": {"name": "harmonic modes at Γ, from force constants by perturbation theory in r²SCAN, in cells with 2% less and more volume, with the shape and atoms relaxed", "program": "The DFT code, with our own scripts for the modes and their slopes", "known_error": "In our only test on a metal, Sb, the slope was nearly twice the measured one, while in 14 insulators without moments, half of 62 measured slopes, all under 10 cm⁻¹ per GPa, were met within 0.4."}, "notes": ["A Grüneisen parameter is −d ln ν/d ln V, and a slope is that times the frequency over the bulk modulus, both at zero pressure and 0 K.", "In our tests, two codes' Grüneisen parameters differed by up to 0.15 for lines above 170 cm⁻¹, and mostly by up to 0.4 for those from 90 to 150, and none under 90 was compared. For a line near 90 cm⁻¹ that pressure softens fast, they were −5.9 and −4.4.", "The k-points can move a metal's low modes far: in our tests a denser mesh raised one by half in one metal, and made a large imaginary one real in another."], "caution": "Some of these results are doubtful; see the notes after them.", "structure": {"cell": {"a": 5.582, "b": 3.451, "c": 6.132}, "sites": [["Pd", "4c", 0.0029, 0.25, 0.1912], ["Si", "4c", 0.1761, 0.25, 0.5723]], "relaxed_in": "r²SCAN", "starting_structure": "a measured one from the Crystallography Open Database"}, "values": {"highest_mode_slope_cm-1_per_GPa": 3.3, "highest_mode_gruneisen_parameter": 1.42, "least_gruneisen_parameter_of_modes_from_50_cm-1": 1.24, "modes": [{"frequency_cm-1": 88, "symmetry": "Au", "allowed_in": "neither Raman nor infrared", "gruneisen_parameter": 3.0, "slope_cm-1_per_GPa": 1.7, "kinetic_energy_and_motion": "Pd 96%"}, {"frequency_cm-1": 116, "symmetry": "B1g", "allowed_in": "Raman", "gruneisen_parameter": 1.6, "slope_cm-1_per_GPa": 1.1, "kinetic_energy_and_motion": "Pd 86%"}, {"frequency_cm-1": 117, "symmetry": "Ag", "allowed_in": "Raman", "gruneisen_parameter": 1.9, "slope_cm-1_per_GPa": 1.4, "kinetic_energy_and_motion": "Pd 100%"}, {"frequency_cm-1": 120, "symmetry": "B3u", "allowed_in": "infrared", "gruneisen_parameter": 1.9, "slope_cm-1_per_GPa": 1.4, "kinetic_energy_and_motion": "Pd 95%"}, {"frequency_cm-1": 122, "symmetry": "B3g", "allowed_in": "Raman", "gruneisen_parameter": 3.7, "slope_cm-1_per_GPa": 2.8, "kinetic_energy_and_motion": "Pd 93%"}, {"frequency_cm-1": 168, "symmetry": "Ag", "allowed_in": "Raman", "gruneisen_parameter": 2.1, "slope_cm-1_per_GPa": 2.1, "kinetic_energy_and_motion": "Pd 90%"}, {"frequency_cm-1": 178, "symmetry": "B2g", "allowed_in": "Raman", "gruneisen_parameter": 2.33, "slope_cm-1_per_GPa": 2.6, "kinetic_energy_and_motion": "Pd 98%"}, {"frequency_cm-1": 182, "symmetry": "B1u", "allowed_in": "infrared", "gruneisen_parameter": 1.34, "slope_cm-1_per_GPa": 1.5, "kinetic_energy_and_motion": "Pd 79%, Si 21%"}, {"frequency_cm-1": 187, "symmetry": "B2g", "allowed_in": "Raman", "gruneisen_parameter": 1.24, "slope_cm-1_per_GPa": 1.4, "kinetic_energy_and_motion": "Pd 91%"}, {"frequency_cm-1": 232, "symmetry": "B1u", "allowed_in": "infrared", "gruneisen_parameter": 2.55, "slope_cm-1_per_GPa": 3.6, "kinetic_energy_and_motion": "Si 74%, Pd 26%; stretches Pd–Si"}, {"frequency_cm-1": 244, "symmetry": "B3u", "allowed_in": "infrared", "gruneisen_parameter": 2.3, "slope_cm-1_per_GPa": 3.5, "kinetic_energy_and_motion": "Si 77%, Pd 23%; stretches Pd–Si"}, {"frequency_cm-1": 254, "symmetry": "Au", "allowed_in": "neither Raman nor infrared", "gruneisen_parameter": 1.6, "slope_cm-1_per_GPa": 2.5, "kinetic_energy_and_motion": "Si 96%; stretches Pd–Si"}, {"frequency_cm-1": 255, "symmetry": "B2u", "allowed_in": "infrared", "gruneisen_parameter": 1.9, "slope_cm-1_per_GPa": 3.0, "kinetic_energy_and_motion": "Si 79%, Pd 21%; stretches Pd–Si"}, {"frequency_cm-1": 262, "symmetry": "B1g", "allowed_in": "Raman", "gruneisen_parameter": 2.47, "slope_cm-1_per_GPa": 4.0, "kinetic_energy_and_motion": "Si 86%; stretches Pd–Si"}, {"frequency_cm-1": 266, "symmetry": "Ag", "allowed_in": "Raman", "gruneisen_parameter": 2.68, "slope_cm-1_per_GPa": 4.4, "kinetic_energy_and_motion": "Si 96%; stretches Pd–Si"}, {"frequency_cm-1": 273, "symmetry": "B3g", "allowed_in": "Raman", "gruneisen_parameter": 2.1, "slope_cm-1_per_GPa": 3.5, "kinetic_energy_and_motion": "Si 93%; stretches Pd–Si"}, {"frequency_cm-1": 287, "symmetry": "B2g", "allowed_in": "Raman", "gruneisen_parameter": 2.21, "slope_cm-1_per_GPa": 3.9, "kinetic_energy_and_motion": "Si 92%; stretches Pd–Si"}, {"frequency_cm-1": 319, "symmetry": "Ag", "allowed_in": "Raman", "gruneisen_parameter": 1.68, "slope_cm-1_per_GPa": 3.3, "kinetic_energy_and_motion": "Si 94%; stretches Pd–Si"}, {"frequency_cm-1": 332, "symmetry": "B1u", "allowed_in": "infrared", "gruneisen_parameter": 1.63, "slope_cm-1_per_GPa": 3.3, "kinetic_energy_and_motion": "Si 85%, Pd 15%; stretches Pd–Si"}, {"frequency_cm-1": 371, "symmetry": "B3u", "allowed_in": "infrared", "gruneisen_parameter": 1.36, "slope_cm-1_per_GPa": 3.1, "kinetic_energy_and_motion": "Si 97%; stretches Pd–Si"}, {"frequency_cm-1": 380, "symmetry": "B2g", "allowed_in": "Raman", "gruneisen_parameter": 1.42, "slope_cm-1_per_GPa": 3.3, "kinetic_energy_and_motion": "Si 97%; stretches Pd–Si"}], "bulk_modulus_GPa": 162, "percent_change_of_axes_for_1_percent_of_volume": {"a": 0.31, "b": 0.47, "c": 0.23}}, "ground_state": {"method": "r²SCAN", "program": "dft", "energy_above_hull_meV_per_atom": 2, "magnetic_order": "none"}, "notes_on_the_results": {"notes": ["If it's really a metal, free electrons largely hide the infrared lines.", "A separate calculation of its harmonic spectrum, by frozen waves, found no imaginary mode at its own wavevectors."]}, "run_times": {"this_property": ["r²SCAN relaxation in a fixed cell, 6 runs (8 atoms, 672 k-points): from 8 s (2 steps) to 13 s (4 steps) on 16 vCPUs (AMD EPYC), summing to 62 s.", "r²SCAN DFPT Γ-point phonons with their ground state, 3 runs (8 atoms, 672 k-points): 5.5 to 8.0 min each on 16 vCPUs (AMD EPYC), summing to 19 min.", "Together these used 5.3 vCPU-hours."]}}